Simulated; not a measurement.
{"formula": "BeTe", "space_group": "F-43m", "property": "thermal expansion", "method": {"name": "the quasi-harmonic approximation to first order (Grüneisen's relation), by finite displacements in r²SCAN", "program": "The DFT code for the forces and stresses, with our own scripts for the phonons and their sums", "known_error": "In our test of r²SCAN on 31 insulators without moments, mostly simple and all bonded in three dimensions, the mean coefficient near 300 K was typically 9% from the measured one, and nine in ten were within 20%."}, "notes": ["The phonons are frozen waves at 5 special wavevectors, in supercells of up to 8 atoms, with the crystal pulled and pushed by up to 0.8%.", "The modes and the stiffness are kept as at 0 K, so above 300 K a real crystal's coefficient usually rises further than these do.", "The full quasi-harmonic approximation, which lets the crystal soften as it swells and here, as a simplification, takes each frequency as a straight line in the strain, tends to overshoot in insulators.", "In our test, a finer set of wavevectors typically moved the Grüneisen parameter of a group of modes by under 0.1, but by up to 0.4, and its mean frequency by up to 6%.", "The listed modes are at the volume of 0 K, and their Grüneisen parameters are for pressure from all sides. A single mode's is less sure than a group's, above all at a low frequency.", "Left out are defects, melting and other changes of phase, and any anharmonicity beyond the modes' shift with strain.", "A mean coefficient is over the directions, and at one temperature unless a range is named. The bulk moduli are Reuss's bound. Those at 0 and 300 K are the static lattice's at those temperatures' volumes, so they have only the softening that comes from swelling. The modes are grouped by frequency, and their Grüneisen parameters are weighted by heat capacity. Those, the thermal pressures and any compliances are at the volume of 0 K with zero-point motion, and the mean coefficient is the thermal pressure over three times the modulus there.", "Wavevectors q are in the reciprocal axes of the conventional cell.", "The values leave out spin–orbit coupling.", "The remaining notes are on the crystal's structure and ground state.", "The gap in r²SCAN is typically 20 to 30% too narrow, by our tests.", "With spin–orbit coupling a gap in r²SCAN is usually too narrow, so it needn't be nearer the real one than the gap without."], "values": {"mean_linear_expansion_at_300_K_1e-6_per_K": 8.4, "mean_linear_expansion_by_temperature_1e-6_per_K": {"100 K": 2.8, "200 K": 6.4, "300 K": 8.4, "400 K": 9.3, "500 K": 9.8, "700 K": 10.3, "1000 K": 10.6, "1300 K": 10.7}, "mean_linear_expansion_from_300_to_1000_K_1e-6_per_K": 10.0, "fully_quasi_harmonic_expansion_at_300_K_1e-6_per_K": 8.6, "mean_gruneisen_parameter_at_300_K": 0.96, "mean_frequency_by_half_of_the_modes_cm-1": {"lower": 109, "upper": 446}, "gruneisen_parameter_by_half_of_the_modes": {"lower": 0.6, "upper": 1.5}, "part_of_mean_expansion_by_half_of_the_modes_1e-6_per_K": {"lower": 2.8, "upper": 5.6}, "thermal_pressure_at_300_K_MPa_per_K": 1.5, "zero_point_swelling_percent_of_volume": 0.83, "volume_at_300_K_Å3_per_atom": 22.92, "density_at_300_K_g_per_cm3": 4.95, "static_bulk_modulus_GPa": 59, "bulk_modulus_at_0_K_GPa": 58, "bulk_modulus_at_300_K_GPa": 57, "heat_capacity_at_constant_pressure_at_300_K_J_per_K_mol_atoms": 21.0, "specific_heat_at_300_K_J_per_g_K": 0.307, "calculated_wavevectors": [{"at": "q = (1/4, 1/4, 1/4)", "percent_of_zone": 12.5, "modes_as_cm-1_and_gruneisen_parameter": [[57, 0.1], [57, 0.1], [114, 1.1], [440, 1.54], [440, 1.54], [495, 1.1]]}, {"at": "q = (1/2, 0, 0)", "percent_of_zone": 12.5, "modes_as_cm-1_and_gruneisen_parameter": [[78, 0.3], [78, 0.3], [116, 1.1], [422, 1.68], [422, 1.68], [511, 1.03]]}, {"at": "q = (3/4, 1/4, 1/4)", "percent_of_zone": 37.5, "modes_as_cm-1_and_gruneisen_parameter": [[92, 0.0], [116, 0.6], [146, 1.0], [417, 1.77], [423, 1.76], [490, 1.16]]}, {"at": "q = (1/2, 1/2, 0)", "percent_of_zone": 25.0, "modes_as_cm-1_and_gruneisen_parameter": [[82, 0.1], [114, 0.7], [135, 1.0], [428, 1.66], [435, 1.73], [471, 1.18]]}, {"at": "W", "percent_of_zone": 12.5, "modes_as_cm-1_and_gruneisen_parameter": [[118, 0.3], [129, 0.4], [139, 1.1], [406, 1.9], [438, 1.76], [464, 1.19]]}]}, "measured": ["The measured bulk modulus is 66.8 GPa (quoted by Rai et al., Fizika i Tekhnika Poluprovodnikov, 2014).", "Measured: bulk modulus 66.8 GPa.", "Measured: bulk modulus 66.8 GPa (zinc blende (B3), powder, 300 K).", "Measured: density 5.1 g/cm³ (zincblende).", "Measured: density 5.09 g/cm³ (zincblende, calculated (X-ray) density).", "Measured: density 5.09 g/cm³ (zincblende, calculated density).", "Measured: linear thermal expansion coefficient 7.66 10⁻⁶/K (zinc blende, 300 K).", "Measured: linear thermal expansion coefficient 7.66 10⁻⁶/K (300 K, handbook value)."], "structure": {"cell": {"a": 5.658}, "sites": [["Be", "4a", 0, 0, 0], ["Te", "4c", 0.25, 0.25, 0.25]], "relaxed_in": "r²SCAN", "starting_structure": "a calculated one from the Materials Project"}, "ground_state": {"method": "r²SCAN", "program": "dft", "energy_above_hull_meV_per_atom": 0, "magnetic_order": "none"}, "notes_on_the_results": {"notes": ["The wavevectors were chosen by the learned potentials PET-OMAD and PET-MAD, which give 7.0 and 9.0 × 10⁻⁶/K for the mean coefficient, on structures that the potentials relaxed and DFT didn't. In our tests such a set typically missed a denser one's mean coefficient by 1%, and one time in ten by 4%.", "No mode at these wavevectors has a negative Grüneisen parameter.", "In DFT the crystal has no imaginary mode at the wavevectors that were calculated for these numbers, near the volume that zero-point motion gives it. It is stable throughout the zone in the learned potentials PET-OMAD, PET-MAD and PET-OMat, on structures that the potentials relaxed and DFT didn't.", "A separate calculation of its harmonic spectrum, by frozen waves, found no imaginary mode at its own wavevectors."]}, "run_times": {"this_property": ["The learned potential PET-OMAD, relaxation, and quasi-harmonic phonons in supercells (2-atom unit cell): 36 s on 4 vCPUs (AMD EPYC).", "The learned potential PET-MAD, relaxation, and quasi-harmonic phonons in supercells (2-atom unit cell): 32 s on 4 vCPUs (AMD EPYC).", "The learned potential PET-OMat, relaxation, and quasi-harmonic phonons in supercells (2-atom unit cell): 27 s on 4 vCPUs (AMD EPYC).", "r²SCAN single point, 26 runs: from 4 s (2 atoms, 8×8×8 k-mesh) to 21 s (8 atoms, 128 k-points) on 4 vCPUs (AMD EPYC), summing to 6.3 min.", "Together these used 31 vCPU-minutes."]}}